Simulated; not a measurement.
{"formula": "PbNb2O6", "space_group": "R3m", "property": "refractive index and optical absorption", "method": {"name": "r²SCAN by independent particles, moved to HSE06's gap, without excitons, local fields, phonons or spin–orbit coupling", "program": "dft", "known_error": "In our tests on 54 crystals with direct gaps over 1.2 eV, it missed the refractive index measured below the gap by 3% on average, while Abbe numbers were about a quarter too high, and absorption near the edge was often only half the measured."}, "notes": ["If p, d or f levels of Pb form a band edge, spin–orbit coupling mixes them, which can brighten a weak or forbidden transition, though not one that parity forbids, and can shrink the spread between polarisations.", "The onsets share the error of HSE06's gap. In our tests on 35 oxides of early transition metals to which it gave over 4 eV, HSE06's gap was always wider than the measured one, mostly an edge of absorption, by 1.0 eV on average.", "Coordinates of k are in the reciprocal axes of the conventional cell.", "The remaining notes are on the crystal's structure and ground state.", "A real form can lie above another if it is made at high pressure or temperature. DFT can also misrank two forms, as r²SCAN puts rutile above anatase, and hcp Co above bcc.", "In a wide-gap oxide of Ti, V, Nb, Ta, Mo or W, the gap in r²SCAN is typically 0 to 15% below the measured edge of absorption, by our tests."], "caution": "The crystal's structure or ground state is in some doubt; see the notes after the results.", "structure": {"cell": {"a": 10.557, "c": 11.554}, "sites": [["Pb", "3a", 0, 0, 0], ["Pb", "3a", 0, 0, 0.3016], ["Pb", "3a", 0, 0, 0.6436], ["Nb", "18c", 0.0184, 0.3382, 0.1486], ["O", "9b", 0.0938, 0.9062, 0.1373], ["O", "9b", 0.1528, 0.8472, 0.8], ["O", "9b", 0.1814, 0.8186, 0.528], ["O", "9b", 0.2354, 0.7646, 0.187], ["O", "18c", 0.001, 0.2816, 0.3286]], "relaxed_in": "r²SCAN", "starting_structure": "a calculated one from the Materials Project"}, "values": {"refractive_index_at_long_wavelengths": 2.28, "electronic_permittivity": 5.21, "refractive_index_at_589_nm": 2.36, "refractive_index_at_589_nm_by_polarisation": {"across c": 2.33, "along c": 2.42}, "birefringence_at_long_wavelengths": 0.08, "birefringence_at_589_nm": 0.088, "abbe_number": 22, "onset_of_direct_absorption_at_1_per_μm_eV": 4.38, "onset_above_band_gap_eV": 0.36, "onset_of_direct_absorption_at_10_per_μm_eV": 4.8, "direct_absorption_at_589_nm_per_μm": 0, "efficiency_of_an_ideal_solar_cell_0.5_μm_thick_by_direct_absorption_percent": 0.0}, "measured": ["Measured: refractive index 2.485 (changbaiite, at 589 nm, in the basal plane).", "Measured: refractive index 2.485 (changbaiite (trigonal), at 589 nm, along c).", "Measured: refractive index 2.476 (changbaiite (trigonal), at 589 nm, in the basal plane)."], "ground_state": {"method": "r²SCAN", "program": "dft", "energy_above_hull_meV_per_atom": 7, "magnetic_order": "none"}, "notes_on_the_results": {"notes": ["Every transition is moved up by 0.91 eV, which makes the least direct gap 4.04 eV, as in HSE06. That is also its band gap, to within 0.02 eV.", "The transition across r²SCAN's least direct gap, at the zone-boundary point k = (0.5, 0, 0.5), is forbidden or nearly so: its Kane energy 2|p|²/m is under 0.01 eV. The first transition at that point whose mean Kane energy is 1 eV or more lies 1.51 eV higher.", "Direct absorption that is under 1 per μm, but can still matter in a thick piece, begins at the least direct gap of 4.04 eV.", "Some polarisation reaches 1 per μm at 4.37 eV, and at 4.53 eV all of them do, a spread of 0.16 eV. By axis, it is first reached at 4.37 eV across c and 4.53 eV along c.", "Up to 11 eV, the mean ε₂, smoothed by 0.1 eV, has peaks of 9.7 at 5.8 eV and 4.4 at 9.8 eV.", "The remaining notes are on the crystal's structure and ground state.", "The crystal lies 7 meV per atom above another structure of this formula, one built by analogy with a form of SnNb₂O₆, in space group C2/c."]}, "run_times": {"this_property": ["HSE06 single point with band energies (27 atoms, 3×3×3 k-mesh, bands at 5 k-points): 47 s on 16 vCPUs (AMD EPYC).", "r²SCAN single point with independent-particle optics (27 atoms, 54 k-points, 224 bands, k·p interpolation between the k-points): 99 s on 4 vCPUs (AMD EPYC).", "r²SCAN single point with independent-particle optics (27 atoms, 54 k-points, 1 k-point for the optics, 73 empty bands): 45 s on 4 vCPUs (AMD EPYC).", "Together these used 22 vCPU-minutes."]}}